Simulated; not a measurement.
{"series": "on β-Si₃N₄(0001) with 6.0 NH₂ and 6.0 NH per nm²: SiH(NMe₂)₃ binds at N–H and loses L as HL", "what_changes": "which ligand L reacts", "about": "These values are gathered from the members' own records, and the series may have further members that aren't given here. A pair of members is compared in the methods that have both. The methods disagree on it if two put it in opposite orders, each by more than any stated margin, and it's otherwise too close to tell if one is within that margin. Signs are counted likewise. A percentage is null where the mean size is within the margin. Agreement between methods doesn't show that they're right.", "quantities": [{"quantity": "the barrier from the lowest earlier minimum on the surface to the saddle, in eV", "methods_and_checks": ["Plane-wave PAW DFT on slabs in the DFT code, with no zero-point terms. A learned potential proposed the structures, r²SCAN+rVV10 converged them, and any other method is a single point on those. This sort of step missed our check against measurements. Against 4 measured apparent activation energies, of silanes with silica's OH and of water with Al–CH₃, with zero-point terms added, r²SCAN+rVV10 was off by 0.27 eV on average (31% of their mean size), and too low in 2. On the same structures the error was 0.26 eV (30%) in HSE06-D3(BJ), 0.28 eV (33%) in rev-vdW-DF2, 0.48 eV (56%) in RPBE. Of 5 differences over 0.3 eV between those cases, r²SCAN+rVV10 had the right sign in 3, and was off by 0.45 eV (55%) on average. One reference was measured in supercritical CO₂, and one is our slope through two measured rates. No barrier of a metal precursor, or on a nitride, was checked. As a rough test of energies, one molecule's ligand exchanges in r²SCAN+rVV10 released this share of a whole cycle's measured heat, which includes the film's condensation: 72% for Al₂O₃. RPBE has no dispersion term, so can put a state that dispersion binds, as it does a large adsorbed molecule, far too high. The methods' agreement is therefore also counted without it. A value “on a cluster” is a hybrid's on the slab, corrected to the named method on a cluster that is cut from it, and so isn't independent of that hybrid's."], "members": [{"member": "H", "r²SCAN+rVV10": 2.04, "CCSD(T) on a cluster": 2.25, "HSE06-D3(BJ)": 1.97, "rev-vdW-DF2": 2.04, "RPBE": 2.58, "ωB97M-V": 2.21}, {"member": "NMe₂", "r²SCAN+rVV10": 1.55, "CCSD(T) on a cluster": 1.66, "HSE06-D3(BJ)": 1.51, "rev-vdW-DF2": 1.49, "RPBE": 2.13, "ωB97M-V": 1.66}], "agreement": {"margin": 0.03, "all methods but CCSD(T) on a cluster and RPBE": {"on_each_member's_sign": {"agree": 2, "disagree": 0}, "on_each_pair's_order": {"agree": 1, "disagree": 0}}, "all methods": {"on_each_member's_sign": {"agree": 2, "disagree": 0}, "on_each_pair's_order": {"agree": 1, "disagree": 0}}, "HSE06-D3(BJ) against r²SCAN+rVV10": {"on_each_member's_sign": {"agree": 2, "disagree": 0}, "on_each_pair's_order": {"agree": 1, "disagree": 0}, "mean_difference": -0.055, "mean_absolute_difference_as_percent_of_the_mean_size": 3.1, "mean_absolute_difference_in_changes_between_members_as_percent_of_their_mean_size": 6.1}, "rev-vdW-DF2 against r²SCAN+rVV10": {"on_each_member's_sign": {"agree": 2, "disagree": 0}, "on_each_pair's_order": {"agree": 1, "disagree": 0}, "mean_difference": -0.03, "mean_absolute_difference_as_percent_of_the_mean_size": 1.7, "mean_absolute_difference_in_changes_between_members_as_percent_of_their_mean_size": 12.2}, "ωB97M-V against r²SCAN+rVV10": {"on_each_member's_sign": {"agree": 2, "disagree": 0}, "on_each_pair's_order": {"agree": 1, "disagree": 0}, "mean_difference": 0.14, "mean_absolute_difference_as_percent_of_the_mean_size": 7.8, "mean_absolute_difference_in_changes_between_members_as_percent_of_their_mean_size": 12.2}, "CCSD(T) on a cluster against r²SCAN+rVV10": {"on_each_member's_sign": {"agree": 2, "disagree": 0}, "on_each_pair's_order": {"agree": 1, "disagree": 0}, "mean_difference": 0.16, "mean_absolute_difference_as_percent_of_the_mean_size": 8.9, "mean_absolute_difference_in_changes_between_members_as_percent_of_their_mean_size": 20.4}, "RPBE against r²SCAN+rVV10": {"on_each_member's_sign": {"agree": 2, "disagree": 0}, "on_each_pair's_order": {"agree": 1, "disagree": 0}, "mean_difference": 0.56, "mean_absolute_difference_as_percent_of_the_mean_size": 31.2, "mean_absolute_difference_in_changes_between_members_as_percent_of_their_mean_size": 8.2}}}, {"quantity": "the largest rise on the whole way from the reactants to the products, any desorption included, in eV", "methods_and_checks": ["Plane-wave PAW DFT on slabs in the DFT code, with no zero-point terms. A learned potential proposed the structures, r²SCAN+rVV10 converged them, and any other method is a single point on those. This sort of step missed our check against measurements. Against 4 measured apparent activation energies, of silanes with silica's OH and of water with Al–CH₃, with zero-point terms added, r²SCAN+rVV10 was off by 0.27 eV on average (31% of their mean size), and too low in 2. On the same structures the error was 0.26 eV (30%) in HSE06-D3(BJ), 0.28 eV (33%) in rev-vdW-DF2, 0.48 eV (56%) in RPBE. Of 5 differences over 0.3 eV between those cases, r²SCAN+rVV10 had the right sign in 3, and was off by 0.45 eV (55%) on average. One reference was measured in supercritical CO₂, and one is our slope through two measured rates. No barrier of a metal precursor, or on a nitride, was checked. As a rough test of energies, one molecule's ligand exchanges in r²SCAN+rVV10 released this share of a whole cycle's measured heat, which includes the film's condensation: 72% for Al₂O₃. RPBE has no dispersion term, so can put a state that dispersion binds, as it does a large adsorbed molecule, far too high. The methods' agreement is therefore also counted without it. A value “on a cluster” is a hybrid's on the slab, corrected to the named method on a cluster that is cut from it, and so isn't independent of that hybrid's."], "members": [{"member": "H", "r²SCAN+rVV10": 2.04, "CCSD(T) on a cluster": 2.25, "HSE06-D3(BJ)": 1.97, "rev-vdW-DF2": 2.04, "RPBE": 3.06, "ωB97M-V": 2.21}, {"member": "NMe₂", "r²SCAN+rVV10": 1.55, "CCSD(T) on a cluster": 1.66, "HSE06-D3(BJ)": 1.51, "rev-vdW-DF2": 1.49, "RPBE": 2.44, "ωB97M-V": 1.66}], "agreement": {"margin": 0.03, "all methods but CCSD(T) on a cluster and RPBE": {"on_each_member's_sign": {"agree": 2, "disagree": 0}, "on_each_pair's_order": {"agree": 1, "disagree": 0}}, "all methods": {"on_each_member's_sign": {"agree": 2, "disagree": 0}, "on_each_pair's_order": {"agree": 1, "disagree": 0}}, "HSE06-D3(BJ) against r²SCAN+rVV10": {"on_each_member's_sign": {"agree": 2, "disagree": 0}, "on_each_pair's_order": {"agree": 1, "disagree": 0}, "mean_difference": -0.055, "mean_absolute_difference_as_percent_of_the_mean_size": 3.1, "mean_absolute_difference_in_changes_between_members_as_percent_of_their_mean_size": 6.1}, "rev-vdW-DF2 against r²SCAN+rVV10": {"on_each_member's_sign": {"agree": 2, "disagree": 0}, "on_each_pair's_order": {"agree": 1, "disagree": 0}, "mean_difference": -0.03, "mean_absolute_difference_as_percent_of_the_mean_size": 1.7, "mean_absolute_difference_in_changes_between_members_as_percent_of_their_mean_size": 12.2}, "ωB97M-V against r²SCAN+rVV10": {"on_each_member's_sign": {"agree": 2, "disagree": 0}, "on_each_pair's_order": {"agree": 1, "disagree": 0}, "mean_difference": 0.14, "mean_absolute_difference_as_percent_of_the_mean_size": 7.8, "mean_absolute_difference_in_changes_between_members_as_percent_of_their_mean_size": 12.2}, "CCSD(T) on a cluster against r²SCAN+rVV10": {"on_each_member's_sign": {"agree": 2, "disagree": 0}, "on_each_pair's_order": {"agree": 1, "disagree": 0}, "mean_difference": 0.16, "mean_absolute_difference_as_percent_of_the_mean_size": 8.9, "mean_absolute_difference_in_changes_between_members_as_percent_of_their_mean_size": 20.4}, "RPBE against r²SCAN+rVV10": {"on_each_member's_sign": {"agree": 2, "disagree": 0}, "on_each_pair's_order": {"agree": 1, "disagree": 0}, "mean_difference": 0.955, "mean_absolute_difference_as_percent_of_the_mean_size": 53.2, "mean_absolute_difference_in_changes_between_members_as_percent_of_their_mean_size": 26.5}}}, {"quantity": "the saddle's energy from the gas, in eV", "methods_and_checks": ["Plane-wave PAW DFT on slabs in the DFT code, with no zero-point terms. A learned potential proposed the structures, r²SCAN+rVV10 converged them, and any other method is a single point on those. This sort of step missed our check against measurements. Against 4 measured apparent activation energies, of silanes with silica's OH and of water with Al–CH₃, with zero-point terms added, r²SCAN+rVV10 was off by 0.27 eV on average (31% of their mean size), and too low in 2. On the same structures the error was 0.26 eV (30%) in HSE06-D3(BJ), 0.28 eV (33%) in rev-vdW-DF2, 0.48 eV (56%) in RPBE. Of 5 differences over 0.3 eV between those cases, r²SCAN+rVV10 had the right sign in 3, and was off by 0.45 eV (55%) on average. One reference was measured in supercritical CO₂, and one is our slope through two measured rates. No barrier of a metal precursor, or on a nitride, was checked. As a rough test of energies, one molecule's ligand exchanges in r²SCAN+rVV10 released this share of a whole cycle's measured heat, which includes the film's condensation: 72% for Al₂O₃. RPBE has no dispersion term, so can put a state that dispersion binds, as it does a large adsorbed molecule, far too high. The methods' agreement is therefore also counted without it. A value “on a cluster” is a hybrid's on the slab, corrected to the named method on a cluster that is cut from it, and so isn't independent of that hybrid's."], "members": [{"member": "H", "r²SCAN+rVV10": 1.33, "CCSD(T) on a cluster": 1.49, "HSE06-D3(BJ)": 1.26, "rev-vdW-DF2": 1.46, "RPBE": 3.06, "ωB97M-V": 1.46}, {"member": "NMe₂", "r²SCAN+rVV10": 0.84, "CCSD(T) on a cluster": 0.9, "HSE06-D3(BJ)": 0.8, "rev-vdW-DF2": 0.91, "RPBE": 2.44, "ωB97M-V": 0.91}], "agreement": {"margin": 0.03, "all methods but CCSD(T) on a cluster and RPBE": {"on_each_member's_sign": {"agree": 2, "disagree": 0}, "on_each_pair's_order": {"agree": 1, "disagree": 0}}, "all methods": {"on_each_member's_sign": {"agree": 2, "disagree": 0}, "on_each_pair's_order": {"agree": 1, "disagree": 0}}, "HSE06-D3(BJ) against r²SCAN+rVV10": {"on_each_member's_sign": {"agree": 2, "disagree": 0}, "on_each_pair's_order": {"agree": 1, "disagree": 0}, "mean_difference": -0.055, "mean_absolute_difference_as_percent_of_the_mean_size": 5.1, "mean_absolute_difference_in_changes_between_members_as_percent_of_their_mean_size": 6.1}, "rev-vdW-DF2 against r²SCAN+rVV10": {"on_each_member's_sign": {"agree": 2, "disagree": 0}, "on_each_pair's_order": {"agree": 1, "disagree": 0}, "mean_difference": 0.1, "mean_absolute_difference_as_percent_of_the_mean_size": 9.2, "mean_absolute_difference_in_changes_between_members_as_percent_of_their_mean_size": 12.2}, "ωB97M-V against r²SCAN+rVV10": {"on_each_member's_sign": {"agree": 2, "disagree": 0}, "on_each_pair's_order": {"agree": 1, "disagree": 0}, "mean_difference": 0.1, "mean_absolute_difference_as_percent_of_the_mean_size": 9.2, "mean_absolute_difference_in_changes_between_members_as_percent_of_their_mean_size": 12.2}, "CCSD(T) on a cluster against r²SCAN+rVV10": {"on_each_member's_sign": {"agree": 2, "disagree": 0}, "on_each_pair's_order": {"agree": 1, "disagree": 0}, "mean_difference": 0.11, "mean_absolute_difference_as_percent_of_the_mean_size": 10.1, "mean_absolute_difference_in_changes_between_members_as_percent_of_their_mean_size": 20.4}, "RPBE against r²SCAN+rVV10": {"on_each_member's_sign": {"agree": 2, "disagree": 0}, "on_each_pair's_order": {"agree": 1, "disagree": 0}, "mean_difference": 1.67, "mean_absolute_difference_as_percent_of_the_mean_size": 153.5, "mean_absolute_difference_in_changes_between_members_as_percent_of_their_mean_size": 26.5}}}, {"quantity": "the adsorption energy, in eV", "methods_and_checks": ["Plane-wave PAW DFT on slabs in the DFT code, with no zero-point terms. A learned potential proposed the structures, r²SCAN+rVV10 converged them, and any other method is a single point on those. This sort of step missed our check against measurements. Against 4 measured apparent activation energies, of silanes with silica's OH and of water with Al–CH₃, with zero-point terms added, r²SCAN+rVV10 was off by 0.27 eV on average (31% of their mean size), and too low in 2. On the same structures the error was 0.26 eV (30%) in HSE06-D3(BJ), 0.28 eV (33%) in rev-vdW-DF2, 0.48 eV (56%) in RPBE. Of 5 differences over 0.3 eV between those cases, r²SCAN+rVV10 had the right sign in 3, and was off by 0.45 eV (55%) on average. One reference was measured in supercritical CO₂, and one is our slope through two measured rates. No barrier of a metal precursor, or on a nitride, was checked. As a rough test of energies, one molecule's ligand exchanges in r²SCAN+rVV10 released this share of a whole cycle's measured heat, which includes the film's condensation: 72% for Al₂O₃. RPBE has no dispersion term, so can put a state that dispersion binds, as it does a large adsorbed molecule, far too high. The methods' agreement is therefore also counted without it. A value “on a cluster” is a hybrid's on the slab, corrected to the named method on a cluster that is cut from it, and so isn't independent of that hybrid's."], "members": [{"member": "H", "r²SCAN+rVV10": -0.71, "CCSD(T) on a cluster": -0.76, "HSE06-D3(BJ)": -0.71, "rev-vdW-DF2": -0.58, "RPBE": 0.62, "ωB97M-V": -0.75}, {"member": "NMe₂", "r²SCAN+rVV10": -0.71, "CCSD(T) on a cluster": -0.76, "HSE06-D3(BJ)": -0.71, "rev-vdW-DF2": -0.58, "RPBE": 0.62, "ωB97M-V": -0.75}], "agreement": {"margin": 0.03, "all methods but CCSD(T) on a cluster and RPBE": {"on_each_member's_sign": {"agree": 2, "disagree": 0}, "on_each_pair's_order": {"agree": 0, "disagree": 0, "too_close_to_tell": 1}}, "all methods": {"on_each_member's_sign": {"agree": 0, "disagree": 2}, "on_each_pair's_order": {"agree": 0, "disagree": 0, "too_close_to_tell": 1}}, "HSE06-D3(BJ) against r²SCAN+rVV10": {"on_each_member's_sign": {"agree": 2, "disagree": 0}, "on_each_pair's_order": {"agree": 0, "disagree": 0, "too_close_to_tell": 1}, "mean_difference": 0.0, "mean_absolute_difference_as_percent_of_the_mean_size": 0.0, "mean_absolute_difference_in_changes_between_members_as_percent_of_their_mean_size": null}, "rev-vdW-DF2 against r²SCAN+rVV10": {"on_each_member's_sign": {"agree": 2, "disagree": 0}, "on_each_pair's_order": {"agree": 0, "disagree": 0, "too_close_to_tell": 1}, "mean_difference": 0.13, "mean_absolute_difference_as_percent_of_the_mean_size": 18.3, "mean_absolute_difference_in_changes_between_members_as_percent_of_their_mean_size": null}, "ωB97M-V against r²SCAN+rVV10": {"on_each_member's_sign": {"agree": 2, "disagree": 0}, "on_each_pair's_order": {"agree": 0, "disagree": 0, "too_close_to_tell": 1}, "mean_difference": -0.04, "mean_absolute_difference_as_percent_of_the_mean_size": 5.6, "mean_absolute_difference_in_changes_between_members_as_percent_of_their_mean_size": null}, "CCSD(T) on a cluster against r²SCAN+rVV10": {"on_each_member's_sign": {"agree": 2, "disagree": 0}, "on_each_pair's_order": {"agree": 0, "disagree": 0, "too_close_to_tell": 1}, "mean_difference": -0.05, "mean_absolute_difference_as_percent_of_the_mean_size": 7.0, "mean_absolute_difference_in_changes_between_members_as_percent_of_their_mean_size": null}, "RPBE against r²SCAN+rVV10": {"on_each_member's_sign": {"agree": 0, "disagree": 2}, "on_each_pair's_order": {"agree": 0, "disagree": 0, "too_close_to_tell": 1}, "mean_difference": 1.33, "mean_absolute_difference_as_percent_of_the_mean_size": 187.3, "mean_absolute_difference_in_changes_between_members_as_percent_of_their_mean_size": null}}}, {"quantity": "the reaction energy, in eV", "methods_and_checks": ["Plane-wave PAW DFT on slabs in the DFT code, with no zero-point terms. A learned potential proposed the structures, r²SCAN+rVV10 converged them, and any other method is a single point on those. This sort of step missed our check against measurements. Against 4 measured apparent activation energies, of silanes with silica's OH and of water with Al–CH₃, with zero-point terms added, r²SCAN+rVV10 was off by 0.27 eV on average (31% of their mean size), and too low in 2. On the same structures the error was 0.26 eV (30%) in HSE06-D3(BJ), 0.28 eV (33%) in rev-vdW-DF2, 0.48 eV (56%) in RPBE. Of 5 differences over 0.3 eV between those cases, r²SCAN+rVV10 had the right sign in 3, and was off by 0.45 eV (55%) on average. One reference was measured in supercritical CO₂, and one is our slope through two measured rates. No barrier of a metal precursor, or on a nitride, was checked. As a rough test of energies, one molecule's ligand exchanges in r²SCAN+rVV10 released this share of a whole cycle's measured heat, which includes the film's condensation: 72% for Al₂O₃. RPBE has no dispersion term, so can put a state that dispersion binds, as it does a large adsorbed molecule, far too high. The methods' agreement is therefore also counted without it. A value “on a cluster” is a hybrid's on the slab, corrected to the named method on a cluster that is cut from it, and so isn't independent of that hybrid's."], "members": [{"member": "H", "r²SCAN+rVV10": -0.71, "CCSD(T) on a cluster": -0.81, "HSE06-D3(BJ)": -0.75, "rev-vdW-DF2": -0.57, "RPBE": 0.89, "ωB97M-V": -0.78}, {"member": "NMe₂", "r²SCAN+rVV10": -0.49, "CCSD(T) on a cluster": -0.57, "HSE06-D3(BJ)": -0.61, "rev-vdW-DF2": -0.4, "RPBE": 0.23, "ωB97M-V": -0.55}], "agreement": {"margin": 0.03, "all methods but CCSD(T) on a cluster and RPBE": {"on_each_member's_sign": {"agree": 2, "disagree": 0}, "on_each_pair's_order": {"agree": 1, "disagree": 0}}, "all methods": {"on_each_member's_sign": {"agree": 0, "disagree": 2}, "on_each_pair's_order": {"agree": 0, "disagree": 1}}, "HSE06-D3(BJ) against r²SCAN+rVV10": {"on_each_member's_sign": {"agree": 2, "disagree": 0}, "on_each_pair's_order": {"agree": 1, "disagree": 0}, "mean_difference": -0.08, "mean_absolute_difference_as_percent_of_the_mean_size": 13.3, "mean_absolute_difference_in_changes_between_members_as_percent_of_their_mean_size": 36.4}, "rev-vdW-DF2 against r²SCAN+rVV10": {"on_each_member's_sign": {"agree": 2, "disagree": 0}, "on_each_pair's_order": {"agree": 1, "disagree": 0}, "mean_difference": 0.115, "mean_absolute_difference_as_percent_of_the_mean_size": 19.2, "mean_absolute_difference_in_changes_between_members_as_percent_of_their_mean_size": 22.7}, "ωB97M-V against r²SCAN+rVV10": {"on_each_member's_sign": {"agree": 2, "disagree": 0}, "on_each_pair's_order": {"agree": 1, "disagree": 0}, "mean_difference": -0.065, "mean_absolute_difference_as_percent_of_the_mean_size": 10.8, "mean_absolute_difference_in_changes_between_members_as_percent_of_their_mean_size": 4.5}, "CCSD(T) on a cluster against r²SCAN+rVV10": {"on_each_member's_sign": {"agree": 2, "disagree": 0}, "on_each_pair's_order": {"agree": 1, "disagree": 0}, "mean_difference": -0.09, "mean_absolute_difference_as_percent_of_the_mean_size": 15.0, "mean_absolute_difference_in_changes_between_members_as_percent_of_their_mean_size": 9.1}, "RPBE against r²SCAN+rVV10": {"on_each_member's_sign": {"agree": 0, "disagree": 2}, "on_each_pair's_order": {"agree": 0, "disagree": 1}, "mean_difference": 1.16, "mean_absolute_difference_as_percent_of_the_mean_size": 193.3, "mean_absolute_difference_in_changes_between_members_as_percent_of_their_mean_size": 400.0}}}]}